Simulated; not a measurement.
{"title": "On fluorinated monoclinic ZrO₂(-111), with 18.0 F per nm², Sn(acac)₂ hands one acac to one Zr atom, and leaves with one of the surface's halogen atoms", "sort": "barrier of a ligand exchange", "process": "A model of a step in thermal atomic layer etching. Materials and reagents are varied systematically, so this pair needn't be a known or workable etch.", "equation": "F* + Sn(acac)₂ → acac* + SnF(acac)", "notation": "A star marks what is bound to the surface. Each gas is the one written molecule, though some would condense or form dimers, as those of Al and Ga do strongly. acac is acetylacetonate.", "surface": "fluorinated monoclinic ZrO₂(-111), with 18.0 F per nm². The reacting atom is one of the top Zr atoms, chosen for its bonds to F. It starts with 5 F and 3 O as neighbours, of which 1 F is terminal. Only paths that hand the ligand to that atom were searched.", "series": [{"series": "On fluorides and fluorinated surfaces, Sn(acac)₂ hands one acac to a metal atom, and leaves with one of the surface's halogen atoms", "what_changes": "the surface", "here": "fluorinated monoclinic ZrO₂(-111), with 18.0 F per nm²"}, {"series": "On fluorinated monoclinic ZrO₂(-111), with 18.0 F per nm², a reagent hands one acac to one Zr atom, and leaves with one of the surface's halogen atoms", "what_changes": "the reagent", "here": "Sn(acac)₂"}], "method": {"slab": "The slab was cut from the bulk crystal, with 3 trilayers, of which the lowest is held. Some of the top layer's O were each exchanged for two F, at places that were sought with the learned potential PET-MAD and ranked in r²SCAN+rVV10. That layer is an oxyfluoride, with about a quarter of the F below the surface. Its back has the same ending, which is held too. For this record DFT relaxed all but the 48 held atoms of the slab's 132 (Zr₃₆O₄₈F₄₈), in a periodic cell of 11.97 by 12.18 Å at 114° (1.33 nm²) that is 30 Å high.", "dft": "Plane-wave PAW DFT, with a cutoff of 570 eV (around which the plane waves fade out), the Γ point alone, Gaussian smearing of 0.02 eV and a dipole correction. Each gas is one molecule in a box, at the same cutoff. Structures were converged on r²SCAN+rVV10's own forces, to 0.03 eV/Å unless a doubt says otherwise, by our optimiser, in which a learned potential only chooses the next point. Each energy is then a single point with a search for lower electronic states, magnetic ones included. The values in HSE06-D3(BJ), rev-vdW-DF2 and RPBE are such single points on r²SCAN+rVV10's structures, and not those methods' own minima or saddles. RPBE has no dispersion term, so can put a state that dispersion binds, as it does a large adsorbed molecule, far too high.", "search": "Paths were searched with the potential PET-MAD (PET-MAD-S 1.6, learned from r²SCAN without spin), with D3(BJ) added. From 60 choices of reacting atoms it relaxed 224 poses with the bonds half made, tried to climb from 44 of them to saddles, and drove the bonds from 20 other starts, and found 25 paths, repeats included. The choices were of these sorts: Sn goes to a terminal F of the same Zr atom; Sn goes to a terminal F that isn't bonded to that Zr atom; Sn goes to a bridging F of the same Zr atom; Sn goes to a bridging F that isn't bonded to that Zr atom. 2 of the lowest paths were then tried in DFT. The record gives one that runs downhill from the gas if there is one, and otherwise the lowest, preferring those without side reactions. Each saddle has a negative curvature in DFT, and was followed down on both sides. A lower path, or another reaction altogether, may exist. Any barrier between the gas and the path's start wasn't searched for in DFT. Where a path's products lie above its saddle, it was ranked mostly by their energy in the potential. The potential also searched for deeper bound states, from about 30 starts in which the ligand had already passed. DFT relaxed the adsorbed complex from a given start, which came from the matching slab of Hf.", "zero_point_terms": "They are harmonic, from the vibrations of 9 atoms at and around the reacting bonds, with all the others held. None is given for a value whose free molecule isn't wholly among those atoms.", "warnings": "The optimiser's points go through the program's interface for dynamics, which can warn of a trajectory's energy whenever the search jumps to an unrelated structure. A real change of electronic state at a given structure shows against its single point, and is then listed as a doubt."}, "known_errors": ["This sort missed our check against the temperatures at which chlorosilanes begin to exchange Cl for F on fluoride powders, which tests only an order. Over 14 cases, the path's highest point over the free reagent in r²SCAN+rVV10 put 16 of 22 like pairs (73%) in the measured order, where the mark was 75% and chance gives 50%. No other reagent or sort of surface was tested. Si(CH₃)₄, which doesn't react, lay above SiCl₄ on 5 of the 5 fluorides that have both values, where the mark was 5 of 6. No single step's measured barrier was found.", "A search with twice the effort and another seed led DFT to a highest saddle or a product over 0.1 eV lower in 8 of 28 repeated cases (by up to 1.19 eV), and to another sort of outcome in 3. On bare oxides alone, it found a lower one in 4 of 7. A finer k-mesh changed 14 cases' energies by 0.003 eV on average (0.4% of their mean size), and by at most 0.01.", "Molecules and crystals passed our check of the changes between like cases, against measured or tabulated enthalpies, which include the vibrations that these energies lack. r²SCAN+rVV10's mean errors, with their shares of the enthalpies' mean size, were 0.17 eV (5%) for 19 sublimations of halides, 0.10 eV (9%) for 13 gaseous dimers and adducts, 0.31 eV (33%) for 9 gas reactions that each exchange two to four F for Cl (half of it from InF₃ alone) and 0.33 eV (35%) for 4 reactions that form gaseous acetylacetonates. In the first two groups its values mostly lie above the enthalpies. On r²SCAN+rVV10's structures the four shares were 4, 8, 50 and 52% in HSE06-D3(BJ); 11, 10, 39 and 46% in rev-vdW-DF2; 43, 42, 41 and 53% in RPBE; 4, 5, 35 and 24% in ωB97M-V.", "Energies are electronic ones, extrapolated to no smearing, with no zero-point, thermal or entropy terms and no spin–orbit coupling. They hold for this slab and coverage, and the slab's size wasn't varied for this case."], "doubts": ["Some of these results are doubtful; see the notes after them."], "reacting_bonds": {"site_and_mechanism": "Sn goes to a terminal F of the same Zr atom", "bonds_to_form": ["O154–Zr112", "Sn133–F131"], "bonds_to_break": ["Sn133–O148", "Sn133–O154"], "bonds_free_to_break_or_stay": ["F131–Zr112"]}, "outcome": "Two saddles were found on the path. This path's largest rise is from the path's end to the products apart. Off this path, a larger rise is the leaving molecule's desorption (with any later settling of the surface), after the exchange, from the most strongly bound state that a separate search found.", "values": [{"quantity": "barrier, for a part of the step", "definition": "The energy of saddle 1 less that of the adsorbed complex. It's the path's largest rise from a minimum to a later saddle. The path itself starts 0.53 eV above the latter, and no barrier between those two was calculated.", "eV": {"r²SCAN+rVV10": 0.6, "HSE06-D3(BJ)": 0.79, "rev-vdW-DF2": 0.41, "RPBE": 0.33}, "agreement": "The slab's 3 methods with dispersion span 0.38 eV, or 63% of r²SCAN+rVV10's value.", "zero_point_term_to_add_eV": {"r²SCAN+rVV10": -0.02}}, {"quantity": "saddle's energy from the gas, for a part of the step", "definition": "The energy of saddle 1 less that of the reactants apart. It's negative where the saddle lies below the gas's level.", "eV": {"r²SCAN+rVV10": -0.62, "HSE06-D3(BJ)": -0.73, "rev-vdW-DF2": -0.42, "RPBE": 1.09}, "agreement": "The slab's 3 methods with dispersion agree on the sign, and span 0.31 eV, or 50% of r²SCAN+rVV10's value. RPBE, without dispersion, has the opposite sign to r²SCAN+rVV10."}, {"quantity": "reverse barrier, for a part of the step", "definition": "The energy of saddle 1 less that of the path's end. It's the largest such rise on the way back from the path's end.", "eV": {"r²SCAN+rVV10": 1.22, "HSE06-D3(BJ)": 1.44, "rev-vdW-DF2": 1.38, "RPBE": 1.89}, "agreement": "The slab's 3 methods with dispersion span 0.22 eV, or 18% of r²SCAN+rVV10's value.", "zero_point_term_to_add_eV": {"r²SCAN+rVV10": -0.02}}, {"quantity": "largest rise", "definition": "Each method's own largest rise from one state to a later one, between the reactants and the products, among the path's states that it calculated. In r²SCAN+rVV10 it's from the path's end to the products apart.", "eV": {"r²SCAN+rVV10": 1.16, "HSE06-D3(BJ)": 1.4, "rev-vdW-DF2": 1.22, "RPBE": 1.09}, "agreement": "The slab's 3 methods with dispersion span 0.24 eV, or 21% of r²SCAN+rVV10's value."}, {"quantity": "adsorption energy", "definition": "The energy of the adsorbed complex less that of the reactants apart. It's negative where the gas binds, before it reacts. Only places near the reacting sites were searched.", "eV": {"r²SCAN+rVV10": -1.22, "HSE06-D3(BJ)": -1.53, "rev-vdW-DF2": -0.83, "RPBE": 0.76}, "agreement": "The slab's 3 methods with dispersion agree on the sign, and span 0.70 eV, or 57% of r²SCAN+rVV10's value. RPBE, without dispersion, has the opposite sign to r²SCAN+rVV10."}, {"quantity": "reaction energy", "definition": "The energy of the products apart less that of the reactants apart. It's negative where the step releases energy. The surface after was relaxed from this path's end, and may not be in its lowest form.", "eV": {"r²SCAN+rVV10": -0.68, "HSE06-D3(BJ)": -0.78, "rev-vdW-DF2": -0.58, "RPBE": 0.2}, "agreement": "The slab's 3 methods with dispersion agree on the sign, and span 0.20 eV, or 29% of r²SCAN+rVV10's value. RPBE, without dispersion, has the opposite sign to r²SCAN+rVV10."}, {"quantity": "reaction energy before anything leaves", "definition": "The energy of the path's end less that of the reactants apart.", "eV": {"r²SCAN+rVV10": -1.85, "HSE06-D3(BJ)": -2.18, "rev-vdW-DF2": -1.8, "RPBE": -0.8}, "agreement": "The slab's 3 methods with dispersion agree on the sign, and span 0.38 eV, or 21% of r²SCAN+rVV10's value. RPBE, without dispersion, has the same sign as r²SCAN+rVV10."}, {"quantity": "desorption energy of what leaves", "definition": "The energy of the products apart less that of the path's end. It includes the surface's relaxation afterwards, and no barrier to it was searched for.", "eV": {"r²SCAN+rVV10": 1.16, "HSE06-D3(BJ)": 1.4, "rev-vdW-DF2": 1.22, "RPBE": 1.0}, "agreement": "The slab's 3 methods with dispersion agree on the sign, and span 0.24 eV, or 21% of r²SCAN+rVV10's value. RPBE, without dispersion, has the same sign as r²SCAN+rVV10."}, {"quantity": "energy of the deepest bound state that a separate search found", "definition": "From the reactants apart. The potential proposed it, and DFT relaxed it. The way into it wasn't calculated. In it the exchange is done, and the molecule that is to leave is still adsorbed. It has the bonds Zr103–O154 2.40, Zr104–F131 2.11, Zr112–O148 2.06, Zr112–O154 2.30, F131–Sn133 2.12, Sn133–O134 2.13 and Sn133–O140 2.10 Å.", "eV": {"r²SCAN+rVV10": -2.62, "HSE06-D3(BJ)": -2.79, "rev-vdW-DF2": -2.18, "RPBE": 0.33}, "agreement": "The slab's 3 methods with dispersion agree on the sign, and span 0.61 eV, or 23% of r²SCAN+rVV10's value. RPBE, without dispersion, has the opposite sign to r²SCAN+rVV10."}, {"quantity": "rise from that state", "definition": "The energy of the leaving gas and the surface after the step, less that state's. It is the leaving molecule's desorption (with any later settling of the surface), after the exchange, from the most strongly bound state that a separate search found. It matters only if the molecule reaches that state. The other values count from the path's own states.", "eV": {"r²SCAN+rVV10": 1.94, "HSE06-D3(BJ)": 2.01, "rev-vdW-DF2": 1.6, "RPBE": -0.13}, "agreement": "The slab's 3 methods with dispersion span 0.41 eV, or 21% of r²SCAN+rVV10's value. RPBE, without dispersion, has the opposite sign to r²SCAN+rVV10."}], "notes": ["Where two minima follow each other on the path, the saddle between them wasn't located. They can differ in conformation or in bonding.", "No rate is given, since the barrier or the vibrations that were calculated don't support one."], "states": {"about": "All of these are r²SCAN+rVV10's, unless a key names another method. An atom's number is its place in the cell, and a bonded neighbour is any atom within about 1.3 times the sum of the covalent radii, which at a saddle can be a mere contact. Energies count from the surface before the step, with any arriving gas far away. An imaginary wavenumber is from DFT's curvature along a direction that the optimiser's model gave, so its size is a lower limit. Stiff vibrations are the harmonic ones above 1300 cm⁻¹, of the atoms around the reacting bonds alone. A slab's gap and edges are those of the whole thin slab at its k-points, surface states and underside included, so they aren't the material's own. Where a molecule has no bound empty level, its LUMO is a state of its box. The dipole is the whole cell's, and is positive where its positive end is on top. A bond is called parted once it's over a fifth longer than at first, so its atoms can still be bonded neighbours.", "in_order": [{"state": "the surface before the step", "is": "a minimum", "lengths_Å": {"F131–Zr112": 1.89}, "bonded_neighbours_Å": {"Zr112": "F131 1.89, F102 2.20, F118 2.23, F121 2.33, F117 2.41, O109 2.03, O88 2.17, O86 2.19", "F131": "Zr112 1.89"}, "bader_charges_e": {"Zr112": 2.78, "F131": -0.65}, "gap_eV": {"r²SCAN+rVV10": 4.72, "HSE06-D3(BJ)": 5.87}, "band_edges_from_the_vacuum_eV": {"r²SCAN+rVV10": {"highest_filled": -9.63, "lowest_empty": -4.91}, "HSE06-D3(BJ)": {"highest_filled": -10.51, "lowest_empty": -4.64}}, "dipole_e_Å": 0.02}, {"state": "the arriving gas", "is": "a molecule of SnC₁₀H₁₄O₄", "lengths_Å": {"Sn133–O148": 2.26, "Sn133–O154": 2.15}, "stiff_vibrations_per_cm": [1401, 1563], "bonded_neighbours_Å": {"Sn133": "O140 2.15, O154 2.15, O134 2.26, O148 2.26", "O148": "C149 1.26, Sn133 2.26", "O154": "C152 1.28, Sn133 2.15"}, "bader_charges_e": {"Sn133": 1.45, "O148": -1.24, "O154": -1.25}, "homo_lumo_gap_eV": {"r²SCAN+rVV10": 3.75, "HSE06-D3(BJ)": 4.62}}, {"state": "the adsorbed complex", "is": "a minimum off the path, the lowest that was found with the gas whole, which may lie at another site", "energy_eV": -1.22, "lengths_Å": {"Sn133–O148": 2.06, "Sn133–O154": 2.16, "Sn133–Zr103": 3.13, "Sn133–F128": 2.92}, "stiff_vibrations_per_cm": [1369, 1540], "bonded_neighbours_Å": {"Zr103": "O109 1.96, O82 2.08, O91 2.30, F124 2.06, F115 2.09, F94 2.14, F100 2.42, Sn133 3.13", "F128": "Zr107 1.91", "Sn133": "O148 2.06, O134 2.08, O154 2.16, O140 2.20, Zr103 3.13", "O148": "C149 1.29, Sn133 2.06", "O154": "C152 1.27, Sn133 2.16"}, "bader_charges_e": {"Zr103": 2.64, "F128": -0.69, "Sn133": 1.57, "O148": -1.23, "O154": -1.23, "sum over the atoms from the gas": 0.34}, "gap_eV": {"r²SCAN+rVV10": 1.71, "HSE06-D3(BJ)": 2.43}, "dipole_e_Å": 0.7, "other_bonds_since_the_reactants": "Zr103–Sn133 formed, and Zr107–F125 parted"}, {"state": "the path's start", "is": "a minimum", "energy_eV": -0.69, "lengths_Å": {"O154–Zr112": 3.71, "Sn133–F131": 2.88, "Sn133–O148": 2.29, "Sn133–O154": 2.19, "F131–Zr112": 1.89}}, {"state": "saddle 1", "is": "a saddle", "energy_eV": -0.62, "lengths_Å": {"O154–Zr112": 2.84, "Sn133–F131": 2.64, "Sn133–O148": 2.35, "Sn133–O154": 2.24, "F131–Zr112": 1.91}, "angles_deg": {"Sn133–O154–Zr112": 104, "F131–Zr112–O154": 64, "O148–Sn133–F131": 71, "O154–Sn133–F131": 65, "Zr112–F131–Sn133": 124}, "imaginary_wavenumber_per_cm": 39, "stiff_vibrations_per_cm": [1343, 1571], "bonded_neighbours_Å": {"Zr112": "F131 1.91, F118 2.18, F121 2.24, F102 2.27, F117 2.51, O109 2.05, O86 2.23, O88 2.24", "F131": "Zr112 1.91", "Sn133": "O140 2.15, O154 2.24, O134 2.27, O148 2.35", "O148": "C149 1.25, Sn133 2.35", "O154": "C152 1.31, Sn133 2.24"}, "bader_charges_e": {"Zr112": 2.8, "F131": -0.69, "Sn133": 1.5, "O148": -1.22, "O154": -1.26}, "gap_eV": {"r²SCAN+rVV10": 1.55, "HSE06-D3(BJ)": 2.27}, "dipole_e_Å": 0.62}, {"state": "intermediate 1", "is": "a minimum", "energy_eV": -1.04, "lengths_Å": {"O154–Zr112": 2.07, "Sn133–F131": 2.32, "Sn133–O148": 2.21, "Sn133–O154": 3.46, "F131–Zr112": 1.97}, "other_bonds_since_the_reactants": "Zr107–F125 parted"}, {"state": "intermediate 2", "is": "a minimum", "energy_eV": -1.04, "lengths_Å": {"O154–Zr112": 2.02, "Sn133–F131": 2.3, "Sn133–O148": 2.24, "Sn133–O154": 3.46, "F131–Zr112": 1.98}, "bonded_neighbours_Å": {"Zr112": "F131 1.98, F118 2.13, F121 2.18, F117 2.35, F102 2.46, O154 2.02, O109 2.08, O88 2.60", "F131": "Zr112 1.98, Sn133 2.30", "Sn133": "O134 2.14, O140 2.16, O148 2.24, F131 2.30", "O148": "C149 1.27, Sn133 2.24", "O154": "C152 1.31, Zr112 2.02"}, "bader_charges_e": {"Zr112": 2.81, "F131": -0.73, "Sn133": 1.51, "O148": -1.25, "O154": -1.23}, "gap_eV": {"r²SCAN+rVV10": 2.66, "HSE06-D3(BJ)": 3.39}, "dipole_e_Å": 1.29, "other_bonds_since_the_reactants": "O86–Zr112, Zr106–F124 and Zr107–F125 parted"}, {"state": "saddle 2", "is": "a saddle", "energy_eV": -1.01, "lengths_Å": {"O154–Zr112": 1.98, "Sn133–F131": 2.28, "Sn133–O148": 2.28, "Sn133–O154": 3.51, "F131–Zr112": 1.97}, "angles_deg": {"Sn133–O154–Zr112": 84, "F131–Zr112–O154": 89, "O148–Sn133–F131": 69, "O154–Sn133–F131": 52, "Zr112–F131–Sn133": 128}, "imaginary_wavenumber_per_cm": 60, "stiff_vibrations_per_cm": [1310, 1495], "bonded_neighbours_Å": {"Zr112": "F131 1.97, F121 2.11, F118 2.12, F117 2.32, F102 2.75, O154 1.98, O109 2.09", "F131": "Zr112 1.97, Sn133 2.28", "Sn133": "O134 2.14, O140 2.16, O148 2.28, F131 2.28", "O148": "C149 1.27, Sn133 2.28", "O154": "C152 1.32, Zr112 1.98"}, "bader_charges_e": {"Zr112": 2.81, "F131": -0.73, "Sn133": 1.51, "O148": -1.26, "O154": -1.22}, "gap_eV": {"r²SCAN+rVV10": 3.07, "HSE06-D3(BJ)": 3.85}, "dipole_e_Å": 1.6, "other_bonds_since_the_reactants": "O86–Zr112, O88–Zr112, F102–Zr112, Zr106–F124 and Zr107–F125 parted"}, {"state": "intermediate 3", "is": "a minimum", "energy_eV": -1.24, "lengths_Å": {"O154–Zr112": 2.04, "Sn133–F131": 2.23, "Sn133–O148": 2.41, "Sn133–O154": 3.89, "F131–Zr112": 1.99}, "stiff_vibrations_per_cm": [1471], "bonded_neighbours_Å": {"Zr112": "F131 1.99, F121 2.10, F118 2.15, F117 2.37, O154 2.04, O109 2.10, O148 2.24", "F131": "Zr112 1.99, Sn133 2.23", "Sn133": "O134 2.12, O140 2.17, O148 2.41, F131 2.23", "O148": "C149 1.31, Zr112 2.24, Sn133 2.41", "O154": "C152 1.29, Zr112 2.04"}, "bader_charges_e": {"Zr112": 2.81, "F131": -0.73, "Sn133": 1.51, "O148": -1.26, "O154": -1.21}, "gap_eV": {"r²SCAN+rVV10": 3.18, "HSE06-D3(BJ)": 3.98}, "dipole_e_Å": 2.03, "other_bonds_since_the_reactants": "Zr112–O148 formed, and O86–Zr112, O88–Zr112, F102–Zr112, Zr106–F124 and Zr107–F125 parted"}, {"state": "the path's end", "is": "a minimum", "energy_eV": -1.85, "lengths_Å": {"O154–Zr112": 1.99, "Sn133–F131": 2.21, "Sn133–O148": 4.17, "Sn133–O154": 4.98, "F131–Zr112": 2.01}, "stiff_vibrations_per_cm": [1312, 1513], "bonded_neighbours_Å": {"Zr112": "O154 1.99, O148 2.12, O109 2.17, F131 2.01, F121 2.14, F118 2.20, F117 2.41", "F131": "Zr112 2.01, Sn133 2.21", "Sn133": "O134 2.13, O140 2.18, F131 2.21, F129 2.36", "O148": "C149 1.28, Zr112 2.12", "O154": "C152 1.30, Zr112 1.99"}, "bader_charges_e": {"Zr112": 2.8, "F131": -0.74, "Sn133": 1.55, "O148": -1.2, "O154": -1.2}, "gap_eV": {"r²SCAN+rVV10": 3.11, "HSE06-D3(BJ)": 3.92}, "dipole_e_Å": 1.63, "other_bonds_since_the_reactants": "Zr112–O148 and F129–Sn133 formed, and O86–Zr112, O88–Zr112, F102–Zr112, Zr106–F124, Zr107–F125 and Zr108–F126 parted"}, {"state": "the surface after the step", "is": "a minimum", "lengths_Å": {"O154–Zr112": 2.35}, "stiff_vibrations_per_cm": [1341, 1529], "bonded_neighbours_Å": {"Zr112": "O148 2.05, O109 2.07, O86 2.16, O88 2.18, O154 2.35, F121 2.21, F118 2.25, F102 2.28, F117 2.64", "O148": "C149 1.28, Zr112 2.05", "O154": "C152 1.30, Zr112 2.35, Zr103 2.39"}, "bader_charges_e": {"Zr112": 2.77, "O148": -1.22, "O154": -1.26}, "gap_eV": {"r²SCAN+rVV10": 3.23, "HSE06-D3(BJ)": 4.04}, "band_edges_from_the_vacuum_eV": {"r²SCAN+rVV10": {"highest_filled": -6.86, "lowest_empty": -3.63}, "HSE06-D3(BJ)": {"highest_filled": -7.36, "lowest_empty": -3.32}}, "dipole_e_Å": 1.05, "other_bonds_since_the_reactants": "Zr103–O154 and Zr112–O148 formed, and Zr108–F126 parted"}, {"state": "the leaving gas", "is": "a molecule of SnC₅H₇O₂F", "lengths_Å": {"Sn133–F131": 1.96}, "bonded_neighbours_Å": {"F131": "Sn133 1.96", "Sn133": "F131 1.96, O134 2.13, O140 2.13"}, "bader_charges_e": {"F131": -0.76, "Sn133": 1.44}, "homo_lumo_gap_eV": {"r²SCAN+rVV10": 3.84, "HSE06-D3(BJ)": 4.66}}]}, "structures": {"about": "Positions in Å of the reacting groups and the atoms that hold them, with the vacuum along +z. The minima and saddles are r²SCAN+rVV10's. The slab is periodic in its plane, so two bonded atoms may be printed a cell apart.", "the path's start": "Zr112 -1.42 3.37 15.09; F129 1.79 4.52 16.30; F131 -1.00 4.04 16.81; Sn133 -0.12 2.80 19.26; O134 1.13 0.90 19.21; C135 0.85 -0.20 19.76; C136 1.55 -1.42 19.23; C137 -0.06 -0.36 20.82; C138 -0.79 0.66 21.43; C139 -1.66 0.35 22.61; O140 -0.80 1.89 21.08; H141 1.70 -2.18 20.00; H142 2.50 -1.14 18.78; H143 0.92 -1.86 18.45; H144 -0.18 -1.36 21.22; H145 -1.35 0.96 23.45; H146 -1.63 -0.71 22.89; H147 -2.69 0.63 22.37; O148 -2.18 3.77 19.46; C149 -3.31 3.20 19.47; C150 -4.49 4.06 19.83; C151 -3.52 1.85 19.16; C152 -2.57 1.00 18.60; C153 -2.90 -0.45 18.42; O154 -1.39 1.36 18.21; H155 -4.28 4.62 20.75; H156 -5.41 3.49 19.94; H157 -4.63 4.80 19.04; H158 -4.51 1.44 19.32; H159 -3.96 -0.62 18.21; H160 -2.65 -0.97 19.35; H161 -2.27 -0.90 17.66", "saddle 1": "Zr112 -1.40 3.34 15.22; F129 1.84 4.54 16.31; F131 -0.82 4.35 16.73; Sn133 -0.20 3.26 19.06; O134 0.99 1.34 18.93; C135 0.84 0.26 19.56; C136 1.66 -0.91 19.11; C137 -0.06 0.07 20.63; C138 -0.90 1.04 21.18; C139 -1.78 0.70 22.34; O140 -1.00 2.26 20.78; H141 1.86 -1.61 19.92; H142 2.59 -0.56 18.66; H143 1.10 -1.45 18.34; H144 -0.09 -0.91 21.08; H145 -1.58 1.38 23.16; H146 -1.65 -0.33 22.67; H147 -2.82 0.85 22.04; O148 -2.35 4.21 19.19; C149 -3.43 3.57 19.18; C150 -4.70 4.33 19.43; C151 -3.51 2.17 18.93; C152 -2.54 1.46 18.26; C153 -2.67 -0.02 18.10; O154 -1.47 2.00 17.72; H155 -4.52 5.16 20.10; H156 -5.50 3.69 19.81; H157 -5.03 4.74 18.47; H158 -4.42 1.65 19.19; H159 -3.51 -0.43 18.66; H160 -1.74 -0.51 18.41; H161 -2.84 -0.28 17.06", "saddle 2": "Zr112 -1.63 3.34 16.04; F129 2.03 4.55 16.32; F131 -0.46 4.52 17.10; Sn133 -0.62 5.07 19.31; O134 0.55 3.29 19.15; C135 0.39 2.12 19.63; C136 1.19 1.04 18.98; C137 -0.49 1.82 20.68; C138 -1.38 2.72 21.26; C139 -2.28 2.27 22.37; O140 -1.52 3.95 20.92; H141 1.33 0.18 19.64; H142 2.14 1.42 18.63; H143 0.63 0.70 18.10; H144 -0.50 0.80 21.04; H145 -2.14 2.92 23.23; H146 -2.11 1.23 22.65; H147 -3.32 2.39 22.05; O148 -2.68 4.79 18.37; C149 -3.74 4.22 18.78; C150 -4.95 5.05 19.00; C151 -3.81 2.82 19.00; C152 -2.92 1.91 18.49; C153 -3.03 0.45 18.77; O154 -1.95 2.26 17.68; H155 -4.70 6.11 19.04; H156 -5.50 4.74 19.89; H157 -5.62 4.89 18.15; H158 -4.68 2.43 19.51; H159 -3.56 0.28 19.71; H160 -2.04 -0.01 18.78; H161 -3.60 -0.01 17.96", "the path's end": "Zr112 -1.73 3.27 16.49; F129 2.01 4.77 16.29; F131 -0.33 4.45 17.29; Sn133 1.27 5.46 18.43; O134 1.89 3.44 18.67; C135 1.26 2.46 19.21; C136 1.74 1.10 18.85; C137 0.15 2.60 20.07; C138 -0.41 3.80 20.48; C139 -1.49 3.79 21.53; O140 -0.07 4.96 20.07; H141 1.63 0.40 19.68; H142 2.77 1.13 18.50; H143 1.13 0.72 18.03; H144 -0.26 1.68 20.47; H145 -1.08 4.19 22.46; H146 -1.88 2.79 21.72; H147 -2.30 4.46 21.23; O148 -2.71 4.29 18.07; C149 -3.68 3.87 18.78; C150 -4.63 4.90 19.28; C151 -3.86 2.51 19.08; C152 -3.01 1.52 18.62; C153 -3.14 0.09 18.99; O154 -2.04 1.79 17.79; H155 -4.10 5.82 19.51; H156 -5.22 4.55 20.13; H157 -5.32 5.12 18.45; H158 -4.68 2.22 19.72; H159 -3.74 -0.04 19.89; H160 -2.16 -0.36 19.09; H161 -3.64 -0.42 18.16", "the deeper bound state": "O86 -0.18 2.70 13.40; O88 -3.02 3.87 13.68; F102 -0.16 5.06 14.56; Zr103 -1.95 -0.22 14.81; Zr104 -7.40 3.34 14.76; O109 -2.31 1.62 14.24; Zr112 -1.38 3.27 15.10; F117 -2.53 5.55 15.50; F118 0.67 2.53 15.76; F121 -3.34 3.17 16.01; F131 -8.18 3.40 16.73; Sn133 -8.65 2.30 18.48; O134 -8.95 4.27 19.22; C135 -8.09 5.22 19.10; C136 -8.65 6.60 19.21; C137 -6.72 5.03 18.89; C138 -6.06 3.80 18.90; C139 -4.57 3.75 18.90; O140 -6.64 2.65 18.96; H141 -7.89 7.36 19.14; H142 -9.20 6.68 20.15; H143 -9.38 6.74 18.40; H144 -6.11 5.92 18.78; H145 -4.22 3.54 19.91; H146 -4.13 4.68 18.55; H147 -4.24 2.93 18.26; O148 -1.02 4.09 16.96; C149 -0.82 3.72 18.16; C150 -0.40 4.80 19.10; C151 -0.99 2.40 18.58; C152 -1.32 1.33 17.76; C153 -1.62 0.01 18.39; O154 -1.40 1.42 16.47; H155 0.66 4.99 18.92; H156 -0.54 4.51 20.14; H157 -0.93 5.72 18.87; H158 -0.91 2.20 19.64; H159 -1.84 0.13 19.45; H160 -0.76 -0.66 18.27; H161 -2.47 -0.47 17.90"}, "notes_on_the_results": {"doubts": ["Sn133–O148 parted between intermediate 3 and the path's end, where no saddle was located, so the saddles given are those of other parts of the step.", "The path's start lies 0.53 eV above the adsorbed complex. No path up to it was converged, so a higher saddle may lie there.", "The highest saddle lies 0.8 eV above the top of the potential's best path. Either the potential is that far off here, or DFT has lost a lower route.", "In the adsorbed complex, from which the barrier counts, the gas is bonded to Zr103 and not to the reacting site. It binds there by 1.22 eV in r²SCAN+rVV10, so much of that value may be its release, and not the reaction's own barrier."]}, "run_times": ["search for a molecule's low forms with the learned potential OrbMol-v2, 2 runs (16 to 29 atoms): 108 to 932 s each on 8 vCPUs (AMD EPYC).", "search for the step's paths with the learned potential PET-MAD and D3(BJ) (161 atoms): 13,503 s on 16 vCPUs (AMD EPYC).", "r²SCAN+rVV10 relaxation, with the learned potential PET-MAD choosing the steps, 14 runs (132 to 161 atoms): 43 to 409 s each on 16 vCPUs (AMD EPYC, AMD EPYC 9755, Intel Xeon).", "r²SCAN+rVV10 single point, with a search for lower electronic states, 21 runs (132 to 161 atoms): 85 to 414 s each on 16 vCPUs (AMD EPYC, AMD EPYC 9755, Intel Xeon).", "r²SCAN+rVV10 relaxation of a molecule in the DFT code, with the learned potential PET-MAD choosing the steps, 2 runs (29 atoms): 73 to 370 s each on 16 vCPUs (AMD EPYC).", "r²SCAN+rVV10 single point of a molecule in the DFT code, with a search for lower electronic states, 2 runs (29 atoms): 47 s each on 16 vCPUs (AMD EPYC).", "r²SCAN+rVV10 search for saddles and their ends in the DFT code, with the learned potential PET-MAD choosing the steps (161 atoms): 12,408 s on 16 vCPUs (AMD EPYC).", "r²SCAN+rVV10 relaxation of a molecule in the DFT code, with the learned potential PET-MAD choosing the steps, 2 runs (16 atoms): 56 to 110 s each on 8 vCPUs (AMD EPYC, Intel Xeon).", "r²SCAN+rVV10 single point of a molecule in the DFT code, with a search for lower electronic states, 3 runs (16 atoms): 53 to 71 s each on 8 vCPUs (AMD EPYC).", "rev-vdW-DF2 single point of a molecule in the DFT code, with a search for lower electronic states, 2 runs (29 atoms): 32 to 41 s each on 16 vCPUs (AMD EPYC).", "RPBE single point of a molecule in the DFT code, with a search for lower electronic states, 2 runs (29 atoms): 17 to 22 s each on 16 vCPUs (AMD EPYC, Intel Xeon).", "HSE06-D3(BJ) single point of a molecule in the DFT code, with a search for lower electronic states, 4 runs (16 to 29 atoms): 10 to 19 s each on one H200.", "rev-vdW-DF2 single point of a molecule in the DFT code, with a search for lower electronic states, 2 runs (16 atoms): 34 to 44 s each on 8 vCPUs (AMD EPYC).", "RPBE single point of a molecule in the DFT code, with a search for lower electronic states, 2 runs (16 atoms): 20 to 27 s each on 8 vCPUs (AMD EPYC).", "rev-vdW-DF2 single point, with a search for lower electronic states, 4 runs (132 to 161 atoms): 47 to 219 s each on 16 vCPUs (AMD EPYC, AMD EPYC 9755, Intel Xeon).", "RPBE single point, with a search for lower electronic states, 4 runs (132 to 161 atoms): 34 to 166 s each on 16 vCPUs (AMD EPYC, AMD EPYC 9755, Intel Xeon).", "HSE06-D3(BJ) single point, with a search for lower electronic states, 2 runs (132 to 145 atoms): 19 to 28 s each on one H200.", "rev-vdW-DF2 single points on 7 structures in the DFT code, with a search for lower electronic states (161 atoms): 1,694 s on 16 vCPUs (Intel Xeon).", "RPBE single points on 7 structures in the DFT code, with a search for lower electronic states (161 atoms): 455 s on 16 vCPUs (AMD EPYC).", "HSE06-D3(BJ) single points on 7 structures in the DFT code, with a search for lower electronic states (161 atoms): 4,782 s on 16 vCPUs (AMD EPYC).", "r²SCAN+rVV10 force constants by finite differences in the DFT code, 10 runs (29 to 161 atoms): 121 to 1,469 s each on 16 vCPUs (AMD EPYC, Intel Xeon).", "r²SCAN+rVV10 force constants by finite differences in the DFT code (16 atoms): 155 s on 8 vCPUs (AMD EPYC).", "search for bound states with the learned potential PET-MAD and D3(BJ) (161 atoms): 658 s on 16 vCPUs (AMD EPYC).", "HSE06-D3(BJ) single point, with a search for lower electronic states, 2 runs (161 atoms): 23 to 31 s each on one H100.", "ωB97M-V single point, with a search for lower electronic states (161 atoms): 56 s on one H100.", "ωB97M-V single point, with a search for lower electronic states, 2 runs (132 to 145 atoms): 46 to 57 s each on one H200.", "search for low forms with the learned potential PET-MAD and D3(BJ) (145 atoms): 1,913 s on 16 vCPUs (AMD EPYC).", "r²SCAN+rVV10 relaxation of a molecule in the DFT code, with the learned potential OrbMol-v2 choosing the steps, 2 runs (16 to 29 atoms): 28 to 823 s each on 16 vCPUs (AMD EPYC).", "ωB97M-V single point of a molecule in the DFT code, with a search for lower electronic states, 2 runs (16 to 29 atoms): 23 to 29 s each on one H200."]}